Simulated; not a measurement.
{"series": "Al0.83Sc0.17N with n Gd on cation sites, in a cell of 48 formula units, stress-free", "what_changes": "the number n", "about": "These values are gathered from the members' own records, and the series may have further members that aren't given here. A pair of members is compared in the methods that have both. The methods disagree on it if two put it in opposite orders, each by more than any stated margin, and it's otherwise too close to tell if one is within that margin. Signs are counted likewise. A percentage is null where the mean size is within the margin. Agreement between methods doesn't show that they're right.", "quantities": [{"quantity": "the rock salt phase's energy over the wurtzite phase's, in meV per formula unit", "methods_and_checks": ["DFT, from structures that the learned potential PET-MAD proposed. Each semilocal functional has its own relaxations, and any other method is a single point on those of r²SCAN+rVV10. Rock salt's cations are always quasi-random. The nearest checks against measurements follow, for r²SCAN+rVV10. The dopant's share past which rock salt is lower than wurtzite, against where it first appears in films: 33% off on 4 values (mark 25%). This missed our marks. It's 49% against 35 to 40% in AlScN, 37% against 58% in ZnMgO, and 19% against 30% in AlCrN."], "members": [{"member": "n = 0 (Al40Sc8N48)", "r²SCAN+rVV10": 206.4, "r²SCAN": 250.1, "PBEsol": 118.4, "LDA": 99.6, "HSE06": 204.3}, {"member": "n = 1 (Al39Sc8GdN48)", "r²SCAN+rVV10": 238.0, "r²SCAN": 281.7, "PBEsol": 147.9, "LDA": 131.5, "HSE06": 236.7}, {"member": "n = 2 (Al38Sc8Gd2N48)", "r²SCAN+rVV10": 271.7, "r²SCAN": 315.6, "PBEsol": 178.3, "LDA": 163.7, "HSE06": 271.7}, {"member": "n = 4 (Al36Sc8Gd4N48)", "r²SCAN+rVV10": 266.0, "r²SCAN": 309.7, "PBEsol": 175.9, "LDA": 162.3, "HSE06": 270.3}, {"member": "n = 6 (Al34Sc8Gd6N48)", "r²SCAN+rVV10": 261.7, "r²SCAN": 302.7, "PBEsol": 178.7, "LDA": 165.4, "HSE06": 269.5}, {"member": "n = 8 (Al32Sc8Gd8N48)", "r²SCAN+rVV10": 254.7, "r²SCAN": 297.3, "PBEsol": 173.3, "LDA": 160.3, "HSE06": 266.9}], "agreement": {"margin": 2.0, "all methods": {"on_each_member's_sign": {"agree": 6, "disagree": 0}, "on_each_pair's_order": {"agree": 11, "disagree": 1, "too_close_to_tell": 3}}, "r²SCAN against r²SCAN+rVV10": {"on_each_member's_sign": {"agree": 6, "disagree": 0}, "on_each_pair's_order": {"agree": 15, "disagree": 0}, "mean_difference": 43.1, "mean_absolute_difference_as_percent_of_the_mean_size": 17.3, "mean_absolute_difference_in_changes_between_members_as_percent_of_their_mean_size": 4.3}, "PBEsol against r²SCAN+rVV10": {"on_each_member's_sign": {"agree": 6, "disagree": 0}, "on_each_pair's_order": {"agree": 13, "disagree": 1, "too_close_to_tell": 1}, "mean_difference": -87.7, "mean_absolute_difference_as_percent_of_the_mean_size": 35.1, "mean_absolute_difference_in_changes_between_members_as_percent_of_their_mean_size": 20.0}, "LDA against r²SCAN+rVV10": {"on_each_member's_sign": {"agree": 6, "disagree": 0}, "on_each_pair's_order": {"agree": 11, "disagree": 1, "too_close_to_tell": 3}, "mean_difference": -103.0, "mean_absolute_difference_as_percent_of_the_mean_size": 41.1, "mean_absolute_difference_in_changes_between_members_as_percent_of_their_mean_size": 24.5}, "HSE06 against r²SCAN+rVV10": {"on_each_member's_sign": {"agree": 6, "disagree": 0}, "on_each_pair's_order": {"agree": 13, "disagree": 0, "too_close_to_tell": 2}, "mean_difference": 3.48, "mean_absolute_difference_as_percent_of_the_mean_size": 1.8, "mean_absolute_difference_in_changes_between_members_as_percent_of_their_mean_size": 24.7}}}, {"quantity": "the wurtzite phase's gap, in eV", "methods_and_checks": ["DFT, from structures that the learned potential PET-MAD proposed. Each semilocal functional has its own relaxations, and any other method is a single point on those of r²SCAN+rVV10. The gap counts a defect's level. The nearest checks against measurements follow. The HSE06 gap, against AlScN, AlBN, AlYN and ZnMgO films: 12% off on 13 values (mark 10%); the changes are 39% off; 7 of 8 go the right way. This missed our marks."], "members": [{"member": "n = 0 (Al40Sc8N48)", "r²SCAN+rVV10": 4.26, "r²SCAN": 4.28, "PBEsol": 3.74, "LDA": 3.73, "HSE06": 5.16}, {"member": "n = 1 (Al39Sc8GdN48)", "r²SCAN+rVV10": 4.18, "r²SCAN": 4.2, "PBEsol": 3.68, "LDA": 3.68, "HSE06": 5.03}, {"member": "n = 2 (Al38Sc8Gd2N48)", "r²SCAN+rVV10": 4.01, "r²SCAN": 4.03, "PBEsol": 3.53, "LDA": 3.52, "HSE06": 4.87}, {"member": "n = 4 (Al36Sc8Gd4N48)", "r²SCAN+rVV10": 3.68, "r²SCAN": 3.71, "PBEsol": 3.23, "LDA": 3.21, "HSE06": 4.51}, {"member": "n = 6 (Al34Sc8Gd6N48)", "r²SCAN+rVV10": 3.52, "r²SCAN": 3.55, "PBEsol": 3.03, "LDA": 3.11, "HSE06": 4.29}, {"member": "n = 8 (Al32Sc8Gd8N48)", "r²SCAN+rVV10": 3.31, "r²SCAN": 3.35, "PBEsol": 2.85, "LDA": 2.89, "HSE06": 4.08}], "agreement": {"margin": 0.03, "all methods": {"on_each_member's_sign": {"agree": 6, "disagree": 0}, "on_each_pair's_order": {"agree": 15, "disagree": 0}}, "r²SCAN against r²SCAN+rVV10": {"on_each_member's_sign": {"agree": 6, "disagree": 0}, "on_each_pair's_order": {"agree": 15, "disagree": 0}, "mean_difference": 0.0267, "mean_absolute_difference_as_percent_of_the_mean_size": 0.7, "mean_absolute_difference_in_changes_between_members_as_percent_of_their_mean_size": 2.0}, "PBEsol against r²SCAN+rVV10": {"on_each_member's_sign": {"agree": 6, "disagree": 0}, "on_each_pair's_order": {"agree": 15, "disagree": 0}, "mean_difference": -0.483, "mean_absolute_difference_as_percent_of_the_mean_size": 12.6, "mean_absolute_difference_in_changes_between_members_as_percent_of_their_mean_size": 6.8}, "LDA against r²SCAN+rVV10": {"on_each_member's_sign": {"agree": 6, "disagree": 0}, "on_each_pair's_order": {"agree": 15, "disagree": 0}, "mean_difference": -0.47, "mean_absolute_difference_as_percent_of_the_mean_size": 12.3, "mean_absolute_difference_in_changes_between_members_as_percent_of_their_mean_size": 12.2}, "HSE06 against r²SCAN+rVV10": {"on_each_member's_sign": {"agree": 6, "disagree": 0}, "on_each_pair's_order": {"agree": 15, "disagree": 0}, "mean_difference": 0.83, "mean_absolute_difference_as_percent_of_the_mean_size": 21.7, "mean_absolute_difference_in_changes_between_members_as_percent_of_their_mean_size": 13.3}}}, {"quantity": "the barrier to uniform reversal by the layered hexagonal structure, in meV per formula unit", "methods_and_checks": ["DFT, from structures that the learned potential PET-MAD proposed. Each semilocal functional has its own relaxations, and any other method is a single point on those of r²SCAN+rVV10. A barrier is its top over the starting state, so it leaves out the larger climb from any lower structure on the way. Barriers have no measured values. The nearest checks against measurements follow, for r²SCAN+rVV10. The steepest slope of a uniform reversal's energy against its polarisation, in stress-free cells, against alloy films' coercive fields: 4.0 times as large on 9 values (mark 50%). This missed our marks. In clamped AlScN it's 6 times. Films switch by nuclei and moving walls. That slope's relative changes, against those of coercive fields: the changes are 39% off; 12 of 14 go the right way. This met our marks."], "members": [{"member": "n = 0 (Al40Sc8N48)", "r²SCAN+rVV10": 149.4, "r²SCAN": 158.7, "PBEsol": 116.0, "LDA": 111.7, "HSE06": 146.9}, {"member": "n = 1 (Al39Sc8GdN48)", "r²SCAN+rVV10": 157.1, "r²SCAN": 166.5, "PBEsol": 121.2, "LDA": 117.1, "HSE06": 154.0}, {"member": "n = 2 (Al38Sc8Gd2N48)", "r²SCAN+rVV10": 173.2, "r²SCAN": 183.3, "PBEsol": 132.0, "LDA": 128.1, "HSE06": 168.9}, {"member": "n = 4 (Al36Sc8Gd4N48)", "r²SCAN+rVV10": 170.8, "r²SCAN": 180.5, "PBEsol": 129.6, "LDA": 126.2, "HSE06": 167.5}, {"member": "n = 6 (Al34Sc8Gd6N48)", "r²SCAN+rVV10": 163.7, "r²SCAN": 173.1, "PBEsol": 122.9, "LDA": 119.5, "HSE06": 160.9}, {"member": "n = 8 (Al32Sc8Gd8N48)", "r²SCAN+rVV10": 175.1, "r²SCAN": 183.8, "PBEsol": 134.0, "LDA": 131.8, "HSE06": 171.0}], "agreement": {"margin": 2.0, "all methods": {"on_each_member's_sign": {"agree": 6, "disagree": 0}, "on_each_pair's_order": {"agree": 12, "disagree": 0, "too_close_to_tell": 3}}, "r²SCAN against r²SCAN+rVV10": {"on_each_member's_sign": {"agree": 6, "disagree": 0}, "on_each_pair's_order": {"agree": 14, "disagree": 0, "too_close_to_tell": 1}, "mean_difference": 9.43, "mean_absolute_difference_as_percent_of_the_mean_size": 5.7, "mean_absolute_difference_in_changes_between_members_as_percent_of_their_mean_size": 4.5}, "PBEsol against r²SCAN+rVV10": {"on_each_member's_sign": {"agree": 6, "disagree": 0}, "on_each_pair's_order": {"agree": 13, "disagree": 0, "too_close_to_tell": 2}, "mean_difference": -38.9, "mean_absolute_difference_as_percent_of_the_mean_size": 23.6, "mean_absolute_difference_in_changes_between_members_as_percent_of_their_mean_size": 30.0}, "LDA against r²SCAN+rVV10": {"on_each_member's_sign": {"agree": 6, "disagree": 0}, "on_each_pair's_order": {"agree": 13, "disagree": 0, "too_close_to_tell": 2}, "mean_difference": -42.5, "mean_absolute_difference_as_percent_of_the_mean_size": 25.8, "mean_absolute_difference_in_changes_between_members_as_percent_of_their_mean_size": 28.1}, "HSE06 against r²SCAN+rVV10": {"on_each_member's_sign": {"agree": 6, "disagree": 0}, "on_each_pair's_order": {"agree": 13, "disagree": 0, "too_close_to_tell": 2}, "mean_difference": -3.35, "mean_absolute_difference_as_percent_of_the_mean_size": 2.0, "mean_absolute_difference_in_changes_between_members_as_percent_of_their_mean_size": 7.1}}}, {"quantity": "the barrier on the lowest free path found, in meV per formula unit", "methods_and_checks": ["DFT, from structures that the learned potential PET-MAD proposed. Each semilocal functional has its own relaxations, and any other method is a single point on those of r²SCAN+rVV10. A barrier is its top over the starting state, so it leaves out the larger climb from any lower structure on the way. On a free path the rows of atoms needn't reverse in step, so its barrier depends on the cell's size. The main method is r²SCAN+rVV10. The other methods have only the saddle that is highest in the main one. Barriers have no measured values. The nearest checks against measurements follow, for r²SCAN+rVV10. The steepest slope of a uniform reversal's energy against its polarisation, in stress-free cells, against alloy films' coercive fields: 4.0 times as large on 9 values (mark 50%). This missed our marks. In clamped AlScN it's 6 times. Films switch by nuclei and moving walls. That slope's relative changes, against those of coercive fields: the changes are 39% off; 12 of 14 go the right way. This met our marks."], "members": [{"member": "n = 0 (Al40Sc8N48)", "r²SCAN+rVV10": 76.8, "r²SCAN": 74.0, "PBEsol": 73.8, "LDA": 76.4, "HSE06": 73.7}, {"member": "n = 1 (Al39Sc8GdN48)", "r²SCAN+rVV10": 76.6, "r²SCAN": 73.7, "PBEsol": 73.4, "LDA": 76.2, "HSE06": 73.1}, {"member": "n = 2 (Al38Sc8Gd2N48)", "r²SCAN+rVV10": 73.0, "r²SCAN": 69.8, "PBEsol": 71.0, "LDA": 74.0, "HSE06": 69.1}, {"member": "n = 4 (Al36Sc8Gd4N48)", "r²SCAN+rVV10": 63.4, "r²SCAN": 60.7, "PBEsol": 61.3, "LDA": 64.0, "HSE06": 59.1}, {"member": "n = 6 (Al34Sc8Gd6N48)", "r²SCAN+rVV10": 43.2, "r²SCAN": 38.4, "PBEsol": 45.1, "LDA": 48.2, "HSE06": 36.9}, {"member": "n = 8 (Al32Sc8Gd8N48)", "r²SCAN+rVV10": 43.6, "r²SCAN": 41.0, "PBEsol": 42.2, "LDA": 44.6, "HSE06": 38.3}], "agreement": {"margin": 2.0, "all methods": {"on_each_member's_sign": {"agree": 6, "disagree": 0}, "on_each_pair's_order": {"agree": 13, "disagree": 1, "too_close_to_tell": 1}}, "r²SCAN against r²SCAN+rVV10": {"on_each_member's_sign": {"agree": 6, "disagree": 0}, "on_each_pair's_order": {"agree": 13, "disagree": 0, "too_close_to_tell": 2}, "mean_difference": -3.17, "mean_absolute_difference_as_percent_of_the_mean_size": 5.0, "mean_absolute_difference_in_changes_between_members_as_percent_of_their_mean_size": 4.6}, "PBEsol against r²SCAN+rVV10": {"on_each_member's_sign": {"agree": 6, "disagree": 0}, "on_each_pair's_order": {"agree": 13, "disagree": 0, "too_close_to_tell": 2}, "mean_difference": -1.63, "mean_absolute_difference_as_percent_of_the_mean_size": 3.6, "mean_absolute_difference_in_changes_between_members_as_percent_of_their_mean_size": 11.0}, "LDA against r²SCAN+rVV10": {"on_each_member's_sign": {"agree": 6, "disagree": 0}, "on_each_pair's_order": {"agree": 13, "disagree": 0, "too_close_to_tell": 2}, "mean_difference": 1.13, "mean_absolute_difference_as_percent_of_the_mean_size": 2.2, "mean_absolute_difference_in_changes_between_members_as_percent_of_their_mean_size": 11.4}, "HSE06 against r²SCAN+rVV10": {"on_each_member's_sign": {"agree": 6, "disagree": 0}, "on_each_pair's_order": {"agree": 13, "disagree": 0, "too_close_to_tell": 2}, "mean_difference": -4.4, "mean_absolute_difference_as_percent_of_the_mean_size": 7.0, "mean_absolute_difference_in_changes_between_members_as_percent_of_their_mean_size": 7.9}}}, {"quantity": "the polarisation that reverses by the layered hexagonal structure, in μC/cm²", "methods_and_checks": ["DFT, from structures that the learned potential PET-MAD proposed. Each semilocal functional has its own relaxations, and any other method is a single point on those of r²SCAN+rVV10. The nearest checks against measurements follow, for r²SCAN+rVV10. The polarisation, against the remanent one of AlScN, AlBN, AlYN, AlGdN, GaScN and ZnMgO films: 7% off on 15 values (mark 10%); the changes are 37% off; 6 of 6 go the right way. This met our marks."], "members": [{"member": "n = 0 (Al40Sc8N48)", "r²SCAN+rVV10": 123.4, "r²SCAN": 123.5, "PBEsol": 122.3, "LDA": 123.8}, {"member": "n = 1 (Al39Sc8GdN48)", "r²SCAN+rVV10": 122.8, "r²SCAN": 122.8, "PBEsol": 121.6, "LDA": 123.1}, {"member": "n = 2 (Al38Sc8Gd2N48)", "r²SCAN+rVV10": 120.8, "r²SCAN": 120.8, "PBEsol": 119.6, "LDA": 121.1}, {"member": "n = 4 (Al36Sc8Gd4N48)", "r²SCAN+rVV10": 115.6, "r²SCAN": 115.8, "PBEsol": 114.3, "LDA": 115.6}, {"member": "n = 6 (Al34Sc8Gd6N48)", "r²SCAN+rVV10": 111.6, "r²SCAN": 111.8, "PBEsol": 110.4, "LDA": 111.5}, {"member": "n = 8 (Al32Sc8Gd8N48)", "r²SCAN+rVV10": 108.9, "r²SCAN": 109.0, "PBEsol": 107.5, "LDA": 108.7}], "agreement": {"margin": 0.3, "all methods": {"on_each_member's_sign": {"agree": 6, "disagree": 0}, "on_each_pair's_order": {"agree": 15, "disagree": 0}}, "r²SCAN against r²SCAN+rVV10": {"on_each_member's_sign": {"agree": 6, "disagree": 0}, "on_each_pair's_order": {"agree": 15, "disagree": 0}, "mean_difference": 0.1, "mean_absolute_difference_as_percent_of_the_mean_size": 0.1, "mean_absolute_difference_in_changes_between_members_as_percent_of_their_mean_size": 1.4}, "PBEsol against r²SCAN+rVV10": {"on_each_member's_sign": {"agree": 6, "disagree": 0}, "on_each_pair's_order": {"agree": 15, "disagree": 0}, "mean_difference": -1.23, "mean_absolute_difference_as_percent_of_the_mean_size": 1.1, "mean_absolute_difference_in_changes_between_members_as_percent_of_their_mean_size": 1.6}, "LDA against r²SCAN+rVV10": {"on_each_member's_sign": {"agree": 6, "disagree": 0}, "on_each_pair's_order": {"agree": 15, "disagree": 0}, "mean_difference": 0.117, "mean_absolute_difference_as_percent_of_the_mean_size": 0.2, "mean_absolute_difference_in_changes_between_members_as_percent_of_their_mean_size": 4.0}}}]}